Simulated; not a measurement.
{"case": "S in place of Si at the interface of Y₃Si₅(0001) on Si(111)", "method": "The results below are calculated by density functional theory, and not measured. Each follows the name of its functional. The learned potential PET-MAD relaxed 218 starting structures. From its lowest, undistorted sites and displacements of the best, r²SCAN in our DFT code (PAW, 500 eV, Gaussian smearing of 0.1 eV) relaxed 20 to 0.02 eV/Å on a shifted 3×2 k-mesh, and gave the listed sites' values on 6×4. The slab has a dipole correction. Its two ends are held, at the distance that PET-MAD's relaxation or else the clean cell gave, unless r²SCAN's stress across it was over 0.3 GPa and so reset that. HSE06, also in our DFT code, ran on the whole cell at r²SCAN's structures. Its value is its difference from r²SCAN on 4×3, added to r²SCAN's. Taking that on 3×2 instead moves the energies and shifts that are given by up to 0.02 eV. For 4 of HSE06's sites our DFT code warned that a state with a gap or unpaired electrons might lie lower, which wasn't pursued. Band edges are the bulk crystal's in the same functional, placed in the cell by the potential at its atoms. For the lower density, only each region's lowest site, and any undistorted rival of a distorted one, were relaxed again by r²SCAN in a wider cell, with spin where they had it and values on 3×3. The meshes leave a change of under about 0.03 eV between the densities unresolved. A site has spin only where a moment is given. Nothing has spin–orbit coupling.", "check_against_measurements": "This method failed its check against measurements: r²SCAN missed 14 segregation and partition energies at silicides and germanides by 0.46 eV (root mean square), against 0.28 eV for guessing zero, though nearly all of those rest on one study each and about half weren't at equilibrium. Its shifts at the lowest site missed 22 measured changes in the effective barrier, mostly at unknown densities of dopant, by 0.26 eV, against 0.29 eV for guessing no change, and had the right sign for only 11 of the 15 that were 0.1 eV or more. No measurement tested the segregation energy from the semiconductor's interior, which site is lowest, the barriers themselves, or any value in HSE06 or at the lower density.", "numerical_checks": "In 24 cases at contacts, r²SCAN single points in VASP came within 0.08 eV of our DFT code's for one segregation energy each and any shift, and a finer k-mesh moved those by up to 0.04 eV. A longer search found no lower site for that energy but for a form of Se in Si that only a dense sheet can take. A slab thinner by a fifth moved four dopants' energies at one contact by up to 0.07 eV from the semiconductor's interior and 0.13 eV from the metal's.", "limits": "This is one ordered interface at 0 K, with one dopant atom in each cell. It has no steps, dislocations, vacancies, clusters or second phases, which can dominate a real sample, and nothing tests whether so much of the dopant would dissolve.", "interface": "Calculated figures here are r²SCAN's, unless another method is named. Y₃Si₅ (AlB₂ type with ordered vacancies, space group P-62m, with a = 6.64 and c = 4.16 Å before straining) is laid with its (0001) face on Si(111), and its [−1 0 1 0] direction along the semiconductor's [1 0 −1]. The semiconductor has r²SCAN's own lattice, and the contact is strained to fit it, by +0.4% both along that direction and across it. This orientation was picked because it fits a small cell, and needn't be the one in which a real film grows. The Si ends in a plane of 6 Si. The next plane has 6 Y, and the one over it 10 Si. The bonds from the semiconductor to the contact, up to 1.2 times the sum of the covalent radii, are 24 Si–Y of 3.02 to 3.09 Å. The slab has 29 Å of the semiconductor under 14 Å of the contact. The contact's far face is held on the strained crystal's sites, and is bare. Hydrogen closes every bond of the semiconductor's far face. The learned potential PET-MAD searched over where each crystal ends and how the two lie, with single atoms of Y and Si added or removed, and r²SCAN relaxed 4 of its lowest structures. The lowest of those was taken. Short anneals with that potential then found no lower arrangement of the same atoms. The search may have missed a lower structure, and kept only abrupt ones, so any mixing or further reaction of the two crystals is left out. The structure wasn't compared with a measured one.", "definitions": "The segregation energy is that of the cell with S on the lowest site found at the interface, less that with it on the lowest found in one side's interior, both in place of Si. It is negative where the dopant prefers the interface, which reaches from about 4.5 Å under the boundary to 4.1 Å over it. The boundary is the height at which Si, below, meets Y₃Si₅. The energies in sites count from that lowest site at the interface. Every cell is neutral and has one dopant, so in an interior too the dopants form a sheet. Its carriers can pass to the other side, 1 to 2 nm away, so that reference isn't a bulk crystal's at a set Fermi level. The shift is the doped cell's barrier for electrons less the clean cell's, from the electrostatic potential at the deep atoms of each side, so that it includes any band bending in the first 1 to 2 nm. The barrier for holes changes by as much the other way. A barrier lies between the Fermi level and a band edge of bulk Si, and is negative where the Fermi level is in that band. S was also tried in place of Y or as an interstitial, with DFT only where the potential put that near the lowest. Sites that replace different atoms are compared at the chemical potentials that the crystals Si and Y₃Si₅ set.", "warnings": ["Some of these results are doubtful; see the notes after them."], "dopant_density_in_1e14_per_cm2": 1.3, "segregation_energy_eV": {"from the interior of Si": {"r2SCAN": -2.76, "HSE06": -2.78}, "from the interior of Y₃Si₅": {"r2SCAN": 0.06, "HSE06": 0.06}}, "electron_barrier_shift_eV": {"r2SCAN": -0.03, "HSE06": -0.03}, "lowest_site_at_the_interface": {"relaxed_in": "r2SCAN", "place": "the second atomic layer of Y₃Si₅", "sort": "in place of Si", "height_over_the_boundary_A": 3.1, "neighbours": "1 Si at 2.48 Å and 6 Y at 2.86 to 3.13 Å", "replaces_atom": 118, "largest_move_of_another_atom_A": 1.7}, "partition_energy_eV": {"inside Y₃Si₅ less inside Si": {"r2SCAN": -2.82, "HSE06": -2.85}}, "barriers_eV": {"r2SCAN": {"clean": {"for electrons": 0.1, "for holes": 0.68}, "doped": {"for electrons": 0.07, "for holes": 0.71}}, "HSE06": {"clean": {"for electrons": 0.19, "for holes": 0.96}, "doped": {"for electrons": 0.16, "for holes": 0.99}}}, "at_a_lower_density_in_r2SCAN": {"dopant_density_in_1e14_per_cm2": 0.65, "segregation_energy_eV": {"from the interior of Si": -2.08, "from the interior of Y₃Si₅": 1.12}, "electron_barrier_shift_eV": 0.0, "neighbours_at_the_interface": "1 Si at 2.52 Å and 6 Y at 2.84 to 3.22 Å"}, "sites": [{"relaxed_in": "r2SCAN", "place": "the interior of Si", "sort": "as an interstitial", "height_over_the_boundary_A": -15.7, "neighbours": "2 Si at 2.10 Å", "counts_as_the_interface": false, "energy_eV": {"r2SCAN": 2.78}}, {"relaxed_in": "r2SCAN", "place": "the interior of Si", "sort": "as an interstitial", "height_over_the_boundary_A": -15.7, "neighbours": "2 Si at 2.10 Å", "counts_as_the_interface": false, "energy_eV": {"r2SCAN": 2.8}}, {"relaxed_in": "r2SCAN", "place": "the interior of Si", "sort": "in place of Si", "height_over_the_boundary_A": -14.5, "neighbours": "4 Si at 2.45 to 2.48 Å", "replaces_atom": 52, "counts_as_the_interface": false, "energy_eV": {"r2SCAN": 2.76, "HSE06": 2.78}, "raises_the_upper_ends_levels_against_the_lowers_by_eV": {"r2SCAN": 0.14}}, {"relaxed_in": "r2SCAN", "place": "the sixth atomic layer of Si", "sort": "in place of Si", "height_over_the_boundary_A": -8.2, "neighbours": "4 Si at 2.45 to 2.47 Å", "replaces_atom": 56, "counts_as_the_interface": false, "energy_eV": {"r2SCAN": 2.74}, "raises_the_upper_ends_levels_against_the_lowers_by_eV": {"r2SCAN": 0.1}}, {"relaxed_in": "r2SCAN", "place": "the third atomic layer of Si", "sort": "in place of Si", "height_over_the_boundary_A": -4.6, "neighbours": "3 Si at 2.34 to 2.36 Å", "replaces_atom": 104, "counts_as_the_interface": true, "energy_eV": {"r2SCAN": 2.57, "HSE06": 2.56}, "electron_barrier_shift_eV": {"r2SCAN": -0.08, "HSE06": -0.15}}, {"relaxed_in": "r2SCAN", "place": "the first atomic layer of Si", "sort": "in place of Si", "height_over_the_boundary_A": -0.9, "neighbours": "2 Si at 2.39 to 2.40 Å and 3 Y at 2.91 to 3.05 Å", "replaces_atom": 106, "counts_as_the_interface": true, "energy_eV": {"r2SCAN": 1.59}, "electron_barrier_shift_eV": {"r2SCAN": -0.06}}, {"relaxed_in": "r2SCAN", "place": "the second atomic layer of Y₃Si₅", "sort": "in place of Si", "height_over_the_boundary_A": 2.9, "neighbours": "4 Y at 2.66 to 2.95 Å and 2 Si at 2.77 to 2.82 Å", "replaces_atom": 118, "moved_off_that_site_A": 0.9, "counts_as_the_interface": true, "energy_eV": {"r2SCAN": 0.78}, "electron_barrier_shift_eV": {"r2SCAN": -0.03}}, {"relaxed_in": "r2SCAN", "place": "the second atomic layer of Y₃Si₅", "sort": "in place of Si", "height_over_the_boundary_A": 3.1, "neighbours": "1 Si at 2.48 Å and 6 Y at 2.86 to 3.13 Å", "replaces_atom": 118, "largest_move_of_another_atom_A": 1.7, "counts_as_the_interface": true, "energy_eV": {"r2SCAN": 0.0, "HSE06": 0.0}, "electron_barrier_shift_eV": {"r2SCAN": -0.03, "HSE06": -0.03}}, {"relaxed_in": "r2SCAN", "place": "the interior of Y₃Si₅", "sort": "in place of Si", "height_over_the_boundary_A": 7.2, "neighbours": "1 Si at 2.44 Å and 6 Y at 2.88 to 3.05 Å", "replaces_atom": 152, "largest_move_of_another_atom_A": 1.6, "counts_as_the_interface": false, "energy_eV": {"r2SCAN": -0.06, "HSE06": -0.06}}, {"relaxed_in": "r2SCAN", "place": "the interior of Y₃Si₅", "sort": "in place of Si", "height_over_the_boundary_A": 7.3, "neighbours": "2 Si at 2.25 to 2.77 Å and 6 Y at 2.86 to 3.24 Å", "replaces_atom": 151, "counts_as_the_interface": false, "energy_eV": {"r2SCAN": 0.94}}], "change_in_an_electrons_potential_energy": {"about": "In r²SCAN, with the dopant on that lowest site: the median over the other atoms in slices of 4 Å, against the deep atoms of Si.", "height_over_the_boundary_A": [-30, -27, -22, -17, -14, -10, -6, -2, 2, 6, 11, 15], "eV": [0.0, 0.0, 0.0, 0.0, 0.0, 0.0, 0.0, 0.0, -0.04, 0.08, 0.05, 0.0]}, "structures": {"about": "Cartesian positions in Å, both relaxed in r²SCAN. The doped one has the lowest site at the interface, and began as the clean one with that atom replaced. Atoms count from 1.", "cell": [[0.0, 6.6678, 0.0], [-11.5489, 0.0, 0.0], [0.0, 0.0, 60.2262]], "boundary_z": 38.19, "held_atoms": [1, 2, 8, 9, 15, 16, 22, 23, 29, 30, 36, 37, 43, 44, 45, 46, 47, 48, 162, 163, 164, 165, 166, 167, 168, 169, 183, 184, 185, 186, 187, 188, 189, 190], "clean": ["Si -1.926 3.339 7.995", "Si -0.001 4.450 8.755", "Si 0.000 4.450 11.110", "Si -9.624 5.561 11.897", "Si -9.623 5.561 14.254", "Si -7.699 0.004 15.040", "Si -7.698 0.004 17.397", "Si -3.851 0.005 7.995", "Si -1.926 1.116 8.755", "Si -1.925 1.116 11.110", "Si 0.000 2.227 11.897", "Si 0.001 2.227 14.254", "Si -9.623 3.338 15.040", "Si -9.623 3.338 17.397", "Si -9.625 3.339 7.995", "Si -7.700 4.450 8.755", "Si -7.699 4.450 11.110", "Si -5.774 5.561 11.897", "Si -5.774 5.561 14.254", "Si -3.849 0.004 15.040", "Si -3.848 0.004 17.397", "Si -0.001 0.005 7.995", "Si -9.625 1.116 8.755", "Si -9.624 1.116 11.110", "Si -7.699 2.227 11.897", "Si -7.699 2.227 14.254", "Si -5.774 3.338 15.040", "Si -5.773 3.338 17.397", "Si -5.775 3.339 7.995", "Si -3.850 4.450 8.755", "Si -3.850 4.450 11.110", "Si -1.925 5.561 11.897", "Si -1.924 5.561 14.254", "Si 0.001 0.004 15.040", "Si 0.001 0.004 17.397", "Si -7.700 0.005 7.995", "Si -5.776 1.116 8.755", "Si -5.775 1.116 11.110", "Si -3.850 2.227 11.897", "Si -3.849 2.227 14.254", "Si -1.924 3.338 15.040", "Si -1.923 3.338 17.397", "H -1.925 3.338 6.500", "H -3.851 0.006 6.500", "H -9.625 3.338 6.500", "H -0.001 0.005 6.500", "H -5.775 3.339 6.500", "H -7.701 0.005 6.500", "Si -5.773 1.115 18.184", "Si -5.772 1.115 20.541", "Si -3.848 2.226 21.327", "Si -3.847 2.226 23.685", "Si -1.922 3.337 24.471", "Si -1.921 3.337 26.828", "Si 0.004 4.448 27.614", "Si -11.545 4.448 29.972", "Si -9.620 5.558 30.758", "Si -7.698 4.449 18.184", "Si -7.697 4.449 20.541", "Si -5.772 5.560 21.327", "Si -5.772 5.560 23.685", "Si -3.847 0.003 24.471", "Si -3.846 0.003 26.829", "Si -1.921 1.114 27.614", "Si -1.921 1.114 29.972", "Si 0.004 2.225 30.758", "Si -1.923 1.115 18.184", "Si -1.923 1.115 20.541", "Si 0.002 2.226 21.327", "Si 0.003 2.226 23.685", "Si -9.621 3.337 24.471", "Si -9.621 3.337 26.829", "Si -7.696 4.448 27.614", "Si -7.695 4.448 29.972", "Si -5.770 5.558 30.758", "Si -3.848 4.449 18.184", "Si -3.848 4.449 20.541", "Si -1.923 5.560 21.327", "Si -1.922 5.560 23.685", "Si 0.003 0.003 24.471", "Si 0.003 0.003 26.829", "Si -9.621 1.114 27.614", "Si -9.620 1.114 29.972", "Si -7.695 2.225 30.756", "Si -9.623 1.115 18.184", "Si -9.622 1.115 20.541", "Si -7.697 2.226 21.327", "Si -7.697 2.226 23.685", "Si -5.772 3.337 24.471", "Si -5.771 3.337 26.829", "Si -3.846 4.448 27.614", "Si -3.846 4.447 29.972", "Si -1.921 5.559 30.756", "Si 0.001 4.449 18.184", "Si 0.002 4.449 20.541", "Si -9.622 5.560 21.327", "Si -9.621 5.560 23.685", "Si -7.696 0.003 24.471", "Si -7.696 0.003 26.828", "Si -5.771 1.114 27.614", "Si -5.770 1.114 29.972", "Si -3.846 2.225 30.758", "Si -5.770 5.557 33.117", "Si -3.844 6.668 33.892", "Si -3.843 6.671 36.235", "Si -1.920 1.111 37.129", "Si -1.920 5.558 33.113", "Si 0.004 6.668 33.892", "Si -11.545 6.671 36.235", "Si -9.614 1.116 37.134", "Si -3.845 2.224 33.117", "Si -1.920 3.336 33.891", "Si -1.920 3.338 36.233", "Si 0.000 4.450 37.134", "Y -11.506 0.024 39.259", "Y -3.881 0.023 39.259", "Y -1.919 3.292 39.259", "Si -9.343 1.272 41.312", "Si -6.043 1.271 41.312", "Si -1.919 0.796 41.310", "Si -3.844 2.220 41.227", "Si -11.543 2.221 41.227", "Y -11.438 0.060 43.353", "Y -3.948 0.059 43.353", "Y -1.919 3.213 43.356", "Si -11.544 2.224 33.117", "Si -9.618 3.334 33.892", "Si -9.618 3.337 36.235", "Si -7.694 4.445 37.129", "Si -7.695 2.224 33.113", "Si -5.771 3.334 33.892", "Si -5.770 3.337 36.235", "Si -3.839 4.450 37.134", "Si -9.620 5.557 33.117", "Si -7.695 0.002 33.891", "Si -7.694 0.004 36.233", "Si -5.774 1.116 37.134", "Y -5.732 3.357 39.259", "Y -9.656 3.358 39.259", "Y -7.694 6.626 39.259", "Si -3.569 4.605 41.312", "Si -0.269 4.606 41.312", "Si -7.694 4.129 41.310", "Si -9.618 5.555 41.227", "Si -5.769 5.554 41.227", "Y -5.664 3.393 43.353", "Y -9.723 3.394 43.353", "Y -7.693 6.547 43.356", "Si -3.569 4.603 45.432", "Si -0.268 4.604 45.432", "Si -7.693 4.135 45.438", "Si -9.620 5.554 45.422", "Si -5.766 5.553 45.422", "Y -5.667 3.388 47.500", "Y -9.718 3.389 47.500", "Y -7.692 6.550 47.497", "Si -3.565 4.604 49.577", "Si -0.271 4.605 49.577", "Si -7.692 4.119 49.581", "Si -9.618 5.551 49.599", "Si -5.767 5.551 49.599", "Y -5.673 3.384 51.653", "Y -9.710 3.384 51.653", "Y -7.692 6.556 51.653", "Si -3.569 4.599 53.726", "Si -0.265 4.599 53.726", "Si -7.692 4.126 53.726", "Si -9.617 5.553 53.726", "Si -5.767 5.553 53.726", "Si -9.343 1.270 45.432", "Si -6.042 1.269 45.432", "Si -1.918 0.801 45.438", "Si -3.845 2.219 45.422", "Si -11.540 2.220 45.422", "Y -11.441 0.055 47.500", "Y -3.944 0.055 47.500", "Y -1.918 3.217 47.497", "Si -9.339 1.271 49.577", "Si -6.045 1.270 49.577", "Si -1.917 0.785 49.581", "Si -3.843 2.217 49.599", "Si -11.541 2.217 49.599", "Y -11.447 0.050 51.653", "Y -3.936 0.050 51.653", "Y -1.917 3.222 51.653", "Si -9.344 1.265 53.726", "Si -6.040 1.265 53.726", "Si -1.917 0.792 53.726", "Si -3.842 2.219 53.726", "Si -11.541 2.219 53.726"], "doped": ["Si -1.926 3.339 7.995", "Si -0.001 4.450 8.755", "Si -0.002 4.450 11.112", "Si -9.626 5.561 11.901", "Si -9.626 5.561 14.260", "Si -7.702 0.005 15.048", "Si -7.702 0.005 17.408", "Si -3.851 0.005 7.995", "Si -1.926 1.116 8.755", "Si -1.927 1.116 11.112", "Si -0.002 2.227 11.901", "Si -0.002 2.228 14.260", "Si -9.626 3.338 15.048", "Si -9.627 3.339 17.408", "Si -9.625 3.339 7.995", "Si -7.700 4.450 8.755", "Si -7.701 4.450 11.112", "Si -5.776 5.561 11.901", "Si -5.777 5.561 14.260", "Si -3.852 0.005 15.048", "Si -3.852 0.005 17.408", "Si -0.001 0.005 7.995", "Si -9.625 1.116 8.755", "Si -9.626 1.116 11.112", "Si -7.701 2.227 11.901", "Si -7.702 2.228 14.260", "Si -5.777 3.338 15.048", "Si -5.777 3.339 17.408", "Si -5.775 3.339 7.995", "Si -3.850 4.450 8.755", "Si -3.851 4.450 11.112", "Si -1.927 5.561 11.901", "Si -1.927 5.561 14.260", "Si -0.002 0.005 15.048", "Si -0.003 0.005 17.408", "Si -7.700 0.005 7.995", "Si -5.776 1.116 8.755", "Si -5.776 1.116 11.112", "Si -3.852 2.227 11.901", "Si -3.852 2.228 14.260", "Si -1.927 3.338 15.048", "Si -1.928 3.339 17.408", "H -1.925 3.338 6.500", "H -3.851 0.006 6.500", "H -9.625 3.338 6.500", "H -0.001 0.005 6.500", "H -5.775 3.339 6.500", "H -7.701 0.005 6.500", "Si -5.777 1.116 18.196", "Si -5.778 1.116 20.556", "Si -3.853 2.227 21.344", "Si -3.853 2.227 23.704", "Si -1.929 3.338 24.492", "Si -1.929 3.339 26.852", "Si -0.004 4.450 27.640", "Si -11.553 4.450 29.999", "Si -9.629 5.560 30.790", "Si -7.702 4.450 18.196", "Si -7.702 4.450 20.556", "Si -5.778 5.561 21.344", "Si -5.778 5.561 23.704", "Si -3.854 0.004 24.492", "Si -3.854 0.005 26.851", "Si -1.929 1.115 27.640", "Si -1.929 1.116 30.000", "Si -0.004 2.227 30.786", "Si -1.928 1.116 18.196", "Si -1.928 1.116 20.556", "Si -0.003 2.227 21.344", "Si -0.004 2.227 23.704", "Si -9.628 3.338 24.492", "Si -9.629 3.338 26.852", "Si -7.704 4.449 27.640", "Si -7.705 4.450 29.999", "Si -5.781 5.561 30.789", "Si -3.852 4.450 18.196", "Si -3.853 4.450 20.555", "Si -1.928 5.561 21.344", "Si -1.929 5.561 23.703", "Si -0.004 0.004 24.491", "Si -0.005 0.004 26.851", "Si -9.629 1.115 27.639", "Si -9.629 1.115 29.999", "Si -7.706 2.226 30.786", "Si -9.627 1.116 18.196", "Si -9.627 1.116 20.556", "Si -7.703 2.227 21.344", "Si -7.703 2.227 23.704", "Si -5.778 3.338 24.493", "Si -5.779 3.339 26.853", "Si -3.854 4.451 27.641", "Si -3.855 4.452 30.001", "Si -1.928 5.561 30.789", "Si -0.003 4.450 18.196", "Si -0.003 4.450 20.556", "Si -9.627 5.561 21.344", "Si -9.628 5.561 23.703", "Si -7.703 0.004 24.491", "Si -7.704 0.004 26.851", "Si -5.779 1.115 27.640", "Si -5.780 1.116 30.000", "Si -3.855 2.228 30.784", "Si -5.782 5.561 33.150", "Si -3.856 6.673 33.921", "Si -3.858 6.680 36.263", "Si -1.932 1.111 37.181", "Si -1.928 5.563 33.150", "Si -0.004 6.675 33.932", "Si -11.557 6.679 36.280", "Si -9.629 1.123 37.187", "Si -3.855 2.228 33.143", "Si -1.930 3.337 33.925", "Si -1.926 3.332 36.269", "Si -0.009 4.454 37.171", "Y -11.532 -0.017 39.334", "Y -3.844 -0.013 39.313", "Y -1.965 3.375 39.277", "S -9.679 1.246 41.293", "Si -6.081 1.310 41.332", "Si -1.633 1.339 41.301", "Si -3.856 2.122 41.235", "Si -11.572 4.111 41.307", "Y -11.481 0.015 43.314", "Y -3.883 0.014 43.314", "Y -1.938 3.333 43.372", "Si -11.553 2.228 33.146", "Si -9.629 3.338 33.930", "Si -9.631 3.347 36.278", "Si -7.703 4.450 37.175", "Si -7.706 2.226 33.146", "Si -5.781 3.335 33.924", "Si -5.786 3.329 36.268", "Si -3.858 4.459 37.142", "Si -9.630 5.561 33.152", "Si -7.707 0.006 33.933", "Si -7.702 0.008 36.281", "Si -5.782 1.110 37.186", "Y -5.746 3.368 39.275", "Y -9.631 3.302 39.301", "Y -7.746 6.653 39.332", "Si -3.852 4.434 41.328", "Si -1.856 5.629 41.319", "Si -7.680 4.143 41.315", "Si -9.635 5.439 41.250", "Si -5.837 5.619 41.239", "Y -5.693 3.380 43.372", "Y -9.672 3.356 43.360", "Y -7.722 6.552 43.328", "Si -3.609 4.582 45.441", "Si -0.222 4.597 45.427", "Si -7.700 4.147 45.454", "Si -9.608 5.567 45.415", "Si -5.781 5.561 45.405", "Y -5.658 3.385 47.501", "Y -9.732 3.388 47.493", "Y -7.691 6.546 47.502", "Si -3.560 4.603 49.570", "Si -0.279 4.609 49.570", "Si -7.694 4.119 49.579", "Si -9.621 5.551 49.598", "Si -5.764 5.546 49.595", "Y -5.673 3.384 51.653", "Y -9.710 3.384 51.653", "Y -7.692 6.556 51.653", "Si -3.569 4.599 53.726", "Si -0.265 4.599 53.726", "Si -7.692 4.126 53.726", "Si -9.617 5.553 53.726", "Si -5.767 5.553 53.726", "Si -9.303 1.278 45.404", "Si -6.054 1.271 45.426", "Si -1.923 0.775 45.425", "Si -3.845 2.197 45.413", "Si -11.530 2.205 45.345", "Y -11.438 0.066 47.492", "Y -3.949 0.055 47.502", "Y -1.906 3.210 47.479", "Si -9.341 1.271 49.574", "Si -6.039 1.267 49.581", "Si -1.915 0.778 49.578", "Si -3.838 2.217 49.593", "Si -11.542 2.220 49.591", "Y -11.447 0.050 51.653", "Y -3.936 0.050 51.653", "Y -1.917 3.222 51.653", "Si -9.344 1.265 53.726", "Si -6.040 1.265 53.726", "Si -1.917 0.792 53.726", "Si -3.842 2.219 53.726", "Si -11.541 2.219 53.726"]}, "notes_on_the_results": {"warnings": ["On some of the other sites r²SCAN's Fermi level reaches a band edge, which limits their shifts.", "In r²SCAN the segregation energy from Si changes by +0.68 eV at the lower density, so the main value isn't a lone dopant's.", "In r²SCAN the segregation energy from Y₃Si₅ changes by +1.06 eV at the lower density, so the main value isn't a lone dopant's.", "1 of the relaxed structures had rearranged the cell in a way that also lowers the clean one, and was set aside. So the clean structure isn't the lowest of its composition."]}, "run_times": ["r²SCAN relaxation in our DFT code, 26 runs (190 to 191 atoms): 130 to 412 s each on 16 vCPUs (AMD EPYC).", "search of the dopant's sites with the learned potential PET-MAD (190 atoms): 666 s on 16 vCPUs (AMD EPYC).", "r²SCAN single point in our DFT code, 26 runs (2 to 191 atoms): 3 to 549 s each on 16 vCPUs (AMD EPYC).", "r²SCAN single point in our DFT code (190 atoms): 3,005 s on 16 vCPUs (AMD EPYC).", "HSE06 single point in our DFT code, 5 runs (190 atoms): 251 to 471 s each on 60 vCPUs (AMD EPYC, Intel Xeon).", "HSE06 single point in our DFT code, 5 runs (190 atoms): 195 to 222 s each on 32 vCPUs (AMD EPYC).", "r²SCAN relaxation in our DFT code, 5 runs (380 atoms): 235 to 664 s each on 32 vCPUs (AMD EPYC).", "r²SCAN single point in our DFT code, 5 runs (380 atoms): 298 to 424 s each on 32 vCPUs (AMD EPYC).", "r²SCAN band edges of a bulk crystal in our DFT code, 2 runs (2 atoms): 5 s each on 16 vCPUs (AMD EPYC).", "HSE06 band edges of a bulk crystal in our DFT code (2 atoms): 7 s on 16 vCPUs (AMD EPYC)."]}